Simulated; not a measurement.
{"formula": "GdTa3O9", "space_group": "C2/m", "property": "relaxed structure and formation energy", "method": {"name": "r²SCAN", "program": "dft", "known_error": "On oxides and halides in our tests, it missed measured formation enthalpies by 0.07 eV per atom and volumes by 1% on average. Its competing phases and elements may have used any of our builds. Put on one zero, their energies agreed within 0.13 meV per atom in nine of ten, but about one magnetic run in fifty ended in another state."}, "notes": ["A learned potential took the relaxation's first steps, and DFT finished it. No distortion of lower symmetry was looked for, except any that an order of spins or orbitals brings, so the crystal may be unstable against one.", "The values with spin–orbit coupling rest on a further run, with no atom moved and the spins started along c. All the others leave it out.", "The hull is built from a list of measured and predicted phases of these elements, in the same method. Most of those were relaxed by a learned potential and then loosely by DFT, which in a few left the potential's cell as it was.", "In our tests the cohesive energies of 22 transition metals missed by 0.4 eV per atom on average, and a compound carries its elements' errors in proportion.", "A label such as Ta1 counts that element's sites, in the structure's order.", "The formation energy is relative to ferromagnetic hcp Gd, bcc Ta and O₂ molecules.", "The relaxed crystal is itself among the listed phases, one from the Materials Project.", "The gap in r²SCAN is typically 20 to 30% too narrow, by our tests.", "r²SCAN can choose the wrong magnetic order, or give one to a crystal that really has none."], "structure": {"cell": {"a": 12.458, "b": 7.551, "c": 6.496, "beta": 94.52}, "sites": [["Gd", "4i", 0.2324, 0, 0.5532], ["Ta", "4e", 0.25, 0.25, 0], ["Ta", "8j", 0.034, 0.2478, 0.2634], ["O", "4i", 0.0417, 0, 0.211], ["O", "4i", 0.2274, 0, 0.9182], ["O", "4i", 0.4265, 0, 0.689], ["O", "8j", 0.0901, 0.214, 0.5697], ["O", "8j", 0.0917, 0.2895, 0.953], ["O", "8j", 0.2086, 0.2129, 0.2823]], "relaxed_in": "r²SCAN", "before_relaxation": {"source": "a calculated one from the Alexandria database", "space_group": "C2/m", "cell": {"a": 12.577, "b": 7.624, "c": 6.547, "beta": 94.56}, "sites": [["Gd", "4i", 0.2312, 0, 0.5546], ["Ta", "4e", 0.25, 0.25, 0], ["Ta", "8j", 0.0345, 0.2478, 0.2637], ["O", "4i", 0.042, 0, 0.2121], ["O", "4i", 0.2285, 0, 0.9187], ["O", "4i", 0.4268, 0, 0.6892], ["O", "8j", 0.09, 0.2133, 0.5696], ["O", "8j", 0.0917, 0.288, 0.9527], ["O", "8j", 0.2092, 0.2125, 0.2829]]}}, "values": {"formation_energy_eV_per_atom": -3.28, "energy_above_hull_meV_per_atom": 14, "cohesive_energy_eV_per_atom": 7.39, "band_gap_eV": 3.0, "gap_is_direct": false, "least_direct_gap_eV": 3.25, "density_g_per_cm3": 9.2, "volume_Å3_per_atom": 11.71, "magnetic_order": "antiferromagnetic", "kind_of_order_is_decided_in_this_method": true, "net_moment_μB_per_formula_unit": 0.0, "formation_energy_with_spin_orbit_eV_per_atom": -3.276, "band_gap_with_spin_orbit_eV": 2.98, "dimensions_of_bonding": 3, "is_polar": false, "nearest_neighbours_Å": {"Ta–O": 1.91, "Gd–O": 2.38}, "neighbours": {"Gd": "8 O at 2.38 to 2.51 Å [1 more O at 3.12 Å]", "Ta1": "6 O (2 at 1.96, 2 at 1.98 and 2 at 1.99 Å) [TaO₆ octahedron, angles 81 to 99°]", "Ta2": "7 O at 1.91 to 2.22 Å [TaO₇ pentagonal bipyramid]", "O1": "2 Ta at 1.91 Å (158° apart)", "O2 and O3": "2 Ta at 1.98 Å (146 to 147° apart) and 1 Gd at 2.38 to 2.51 Å", "O4": "2 Ta at 1.97 and 2.07 Å (107° apart) and 1 Gd at 2.41 Å", "O5": "3 Ta (1 at 1.99, 1 at 2.04 and 1 at 2.22 Å)", "O6": "2 Ta at 1.96 and 2.19 Å and 2 Gd at 2.38 and 2.50 Å"}, "shortest_distances_of_other_pairs_Å": {"Ta–Ta": 3.25, "Gd–Ta": 3.45, "Gd–Gd": 3.87}, "lowest_mixture_of_other_formulas": [{"formula": "GdTa7O19", "space_group": "P-6c2", "share_of_atoms": 0.692, "formation_energy_eV_per_atom": -3.196, "structure_is_from": "the Materials Project"}, {"formula": "GdTaO4", "space_group": "P2/c", "share_of_atoms": 0.308, "formation_energy_eV_per_atom": -3.512, "structure_is_from": "the Materials Project"}], "energy_above_that_mixture_meV_per_atom": 13}, "notes_on_the_results": {"notes": ["The lowest orders that were compared lie within 1 meV per magnetic atom of each other, so in this method the crystal would order only below about 10 K, if at all, unless other pairs of spins couple more strongly.", "Through its 8 O, Gd shares edges with 2 Gd and 6 Ta, and corners with 4 Ta. Through its 6 O, Ta1 shares edges with 2 Gd and 2 Ta, and corners with 2 Gd and 4 Ta (Ta–O–Ta 141 to 146°). Through its 7 O, Ta2 shares edges with 2 Gd and 3 Ta, and corners with 1 Gd and 3 Ta.", "The crystal lies 14 meV per atom above another structure of this formula, one from the Materials Project in space group P2_1/m. That structure has a formation energy of −3.294 eV per atom and 12.5 Å³ per atom, and is listed with 26 atoms in its primitive cell. On its own mesh of k-points, that structure's gap is 3.9 eV in r²SCAN (a full calculation may find another magnetic order, and a gap that differs by about 1 eV).", "The band gap is indirect, from Γ to the zone-boundary point k = (1, 0, −0.5). The least direct gap lies at the zone-boundary point k = (1, 0, 0). Here k is in the reciprocal axes of the conventional cell."]}, "run_times": {"relaxation_and_ground_state": ["The learned potential PET-OMat, first guess at the structure, which DFT may not use (26 atoms): 8 s on 4 vCPUs (Intel Xeon).", "r²SCAN single point, 4 runs (26 atoms, spin-polarised): from 21 s (32 k-points, light settings) to 34 s (30 k-points) on 4 vCPUs (AMD EPYC), summing to 1.7 min.", "r²SCAN single point, 14 runs (spin-polarised): from 10 s (26 atoms, 36 k-points, light settings) to 33 s (26 atoms, 120 k-points) on 16 vCPUs (AMD EPYC), summing to 4.9 min.", "r²SCAN relaxation (26 atoms, 30 k-points, spin-polarised, 5 steps): 15 s on 16 vCPUs (AMD EPYC).", "r²SCAN single point with band energies, 3 runs (26 atoms, spin-polarised): from 21 s (24 k-points, bands at 11 k-points) to 60 s (120 k-points, bands at 78 k-points) on 16 vCPUs (AMD EPYC), summing to 2.0 min.", "r²SCAN+SOC single point with band energies (26 atoms, 24 k-points, bands at 11 k-points): 2.6 min on 16 vCPUs (AMD EPYC).", "Together these used 2.7 vCPU-hours."]}}